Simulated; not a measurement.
{"material": "HfO2 with Ni on 6.25% of the cation sites and compensating vacancies on 3.12% of the O sites, stress-free", "series": ["HfO2 with 2 X on cation sites and 2 anion vacancies, in a cell of 32 formula units, stress-free: the element X changes", "Fluorite oxides with 2 Ni on cation sites and 2 anion vacancies, in a cell of 32 formula units, stress-free: the host changes", "HfO2 with n Ni on cation sites and n anion vacancies, in a cell of 32 formula units, stress-free: the number n changes"], "method": "Plane-wave PAW DFT in our DFT code, with static nuclei, in a neutral periodic cell of 32 formula units, Hf30Ni2O62. Structures were searched with the learned potential PET-MAD, which also proposed the steps, and relaxed on r²SCAN+rVV10's forces at the k-point (¼, ¼, ¼). Values in r²SCAN, PBEsol and LDA are each relaxed again in that functional, on its own lattice, and HSE06's are single points on the r²SCAN+rVV10 structures. Energies, gaps and charges are taken on four k-points that include Γ, after a search for lower electronic states, which also tries spin in the main method, and in the others if the gap is narrow. A gap is between the last filled and the first empty level there, a defect's included. The smooth cutoff is centred at 570 eV, or 510 eV in HSE06. The cell's edges are free and its angles held, but for the monoclinic phase's own. The polar phase's long axis is a, its polar and spacer layers alternate along b, and its polar axis is c. Space groups are those of the pure oxides. Each phase was tested for a plateau by relaxing its atoms further, towards 0.001 eV/Å, and then its cell if they moved, and any fall of over 0.5 meV per formula unit was kept. The cations are in one fixed quasi-random arrangement. The moments of Ni start high and parallel, and there is no Hubbard U. The search for lower states seldom changes that order, though opposed moments can lie lower, and by unlike amounts in different structures. Coordinations are Hoppe's effective ones, with their weighted bond lengths. PET-MAD tried each compensating vacancy or guest anion on each site in turn, separately in each stress-free phase. With several such vacancies that reaches only a few of their arrangements, so a phase's lowest one may lie several to tens of meV per formula unit under the one that is given. The search for the tetragonal phase leans against forms in which Hf and Zr lose their eighth bond, and of two searches for a sevenfold phase, one that keeps it whole is preferred to one that half collapses. Two cells' levels are lined up by the mean electrostatic potential at their O atoms. There is no vibrational, surface or interface energy.", "known_errors": ["The checks against measurements give mean differences, for r²SCAN+rVV10 unless another method is named. Our marks were set beforehand. A value's is in brackets, and changes between compositions or stresses have to be within 50% of their size, with 80% going the right way.", "The polar phase's lattice constants, against measured ones of HfO2 with Ce, Y or Zr and of ZrO2: 0.6% off on 16 values (mark 1%). This met our marks.", "The HSE06 gap, against a film of Hf0.5Zr0.5O2: 6% too high on 1 value (mark 10%). This met our marks.", "The tetragonal phase's energy over the monoclinic's at 0 K, against the heats of that change in hot HfO2 and ZrO2: 28% too high on 2 values (mark 30%); the change is 98% off. This missed our marks.", "Whether the dopants with which one lab found a high remanent polarisation (Y, La, Sr, Ba, Nd, Sm and Er) favour polar over monoclinic HfO2, at 6.25%, more than those with a low one (Al, Ga, In, Mg, Co and Ni): 42 of 42 pairs go the right way. This met our marks. The order within either group wasn't tested.", "Which way HfO2's phases move with more Y, Sr, Ba, Mg or Ce, against experiment: 5 of 6 go the right way. This met our marks. The wrong one is Mg's.", "Other dopants weren't checked, nor the effects of vacancies or strain.", "VASP's r²SCAN+rVV10 differs by 6% on 23 energies (of 36 meV per formula unit on average).", "In undoped crystals, on 33 energies (of 47 meV per formula unit on average), the differences from the RPA are 6% for r²SCAN+rVV10, 33% for r²SCAN, 13% for PBEsol, 35% for LDA and 50% for HSE06.", "A doped cell's stress-free phases are searched twice, the second time harder. So a lower form may remain.", "Another quasi-random arrangement of the dopants changed 84 energies between phases by 24% on average, and 28 meV per formula unit at most."], "doubts": ["Some of these results are doubtful; see the notes after them."], "energy_over_the_polar_phase_meV_per_formula_unit": {"monoclinic (P2₁/c)": {"r²SCAN+rVV10": -46.4, "r²SCAN": -62.7, "PBEsol": -61.5, "HSE06": -70.5, "methods_agree_on_the_sign": "yes"}, "antipolar orthorhombic (Pbca)": {"r²SCAN+rVV10": -12.4, "r²SCAN": -8.5, "PBEsol": -8.0, "HSE06": -4.7, "methods_agree_on_the_sign": "yes"}, "tetragonal (P4₂/nmc)": {"r²SCAN+rVV10": 11.7, "r²SCAN": 14.9, "PBEsol": 9.6, "HSE06": 12.3, "methods_agree_on_the_sign": "too close to tell"}, "non-polar orthorhombic (Pbcn)": {"r²SCAN+rVV10": 88.0, "r²SCAN": 48.4, "PBEsol": 81.0, "HSE06": 31.9, "methods_agree_on_the_sign": "yes among these, but there is no value in LDA"}}, "lowest_of_these": {"r²SCAN+rVV10": "monoclinic", "r²SCAN": "monoclinic", "PBEsol": "monoclinic", "LDA": "monoclinic", "HSE06": "monoclinic"}, "r²SCAN+rVV10_over_the_polar_phase_in_two_other_quasi_random_arrangements_searched_once_meV_per_formula_unit": [{"monoclinic": -33.9, "antipolar": -12.7, "tetragonal": 15.3, "Pbcn": 68.0}, {"monoclinic": -43.0, "antipolar": -12.6, "tetragonal": 21.2, "Pbcn": 77.6}], "changes": {"from": "HfO2, stress-free", "the monoclinic (P2₁/c) phase's energy over the polar phase's, in meV per formula unit": {"r²SCAN+rVV10": -2.2, "r²SCAN": -1.0, "PBEsol": -0.7, "HSE06": -1.2, "methods_agree_on_the_sign": "too close to tell"}, "the antipolar orthorhombic (Pbca) phase's energy over the polar phase's, in meV per formula unit": {"r²SCAN+rVV10": 7.4, "r²SCAN": 7.5, "PBEsol": 8.7, "HSE06": 8.7, "methods_agree_on_the_sign": "yes"}, "the tetragonal (P4₂/nmc) phase's energy over the polar phase's, in meV per formula unit": {"r²SCAN+rVV10": -69.6, "r²SCAN": -67.8, "PBEsol": -65.7, "HSE06": -64.9, "methods_agree_on_the_sign": "yes"}, "the non-polar orthorhombic (Pbcn) phase's energy over the polar phase's, in meV per formula unit": {"r²SCAN+rVV10": 22.1, "r²SCAN": 28.0, "PBEsol": 18.4, "HSE06": 36.0, "methods_agree_on_the_sign": "yes among these, but there is no value in LDA"}, "the polar phase's gap, in eV": {"r²SCAN+rVV10": -2.56, "r²SCAN": -2.51, "PBEsol": -3.52, "LDA": -3.84, "HSE06": -1.63, "methods_agree_on_the_sign": "yes"}, "the polar phase's last filled and first empty levels, in eV": {"HSE06": [0.52, -1.11]}}, "phases": {"polar orthorhombic (Pca2₁)": {"search": "PET-MAD relaxed 171 starts, of which 170 kept this phase, and r²SCAN+rVV10 refined 17.", "r²SCAN+rVV10": {"a_b_c_A": [5.209, 5.017, 5.057], "volume_per_cation_site_A3": 33.04, "by_element": {"Ni": {"coordination": 4.9, "bond_A": 2.045, "bader_charge_e": 1.3}, "Hf": {"coordination": 6.6, "bond_A": 2.124, "bader_charge_e": 2.73}, "O": {"coordination": 3.4, "bond_A": 2.119, "bader_charge_e": -1.36}}, "mean_anion_shifts_from_fluorite_A": {"tetragonal_along_a": 0.319, "polar_along_c": 0.247, "antipolar_along_c": 0.264}, "moment_muB": 4.0, "rms_shift_from_the_pure_phase_A": 0.15}, "r²SCAN": {"a_b_c_A": [5.225, 5.03, 5.072]}, "PBEsol": {"a_b_c_A": [5.208, 5.015, 5.055]}, "LDA": {"a_b_c_A": [5.16, 4.973, 5.01]}, "gap_eV": {"r²SCAN+rVV10": 2.42, "r²SCAN": 2.47, "PBEsol": 0.86, "LDA": 0.53, "HSE06": 4.51}, "lowest_sites_found": [{"what": "anion vacancy", "bonded_sites": ["Hf", "Hf", "Ni"], "nearest_dopant_A": 2.2, "nearest_vacancy_A": 3.0}, {"what": "anion vacancy", "bonded_sites": ["Hf", "Hf", "Ni"], "nearest_dopant_A": 2.0, "nearest_vacancy_A": 3.0}]}, "monoclinic (P2₁/c)": {"search": "PET-MAD relaxed 171 starts, of which 171 kept this phase, and r²SCAN+rVV10 refined 13.", "r²SCAN+rVV10": {"a_b_c_A": [5.269, 5.098, 5.157], "angles_deg": [90.0, 90.0, 99.5], "volume_per_cation_site_A3": 34.16, "by_element": {"Ni": {"coordination": 5.3, "bond_A": 2.05, "bader_charge_e": 1.3}, "Hf": {"coordination": 6.6, "bond_A": 2.118, "bader_charge_e": 2.72}, "O": {"coordination": 3.4, "bond_A": 2.116, "bader_charge_e": -1.36}}, "moment_muB": 4.0}, "r²SCAN": {"a_b_c_A": [5.296, 5.119, 5.16], "angles_deg": [90.0, 90.0, 99.6]}, "PBEsol": {"a_b_c_A": [5.275, 5.101, 5.153], "angles_deg": [90.0, 90.0, 99.8]}, "LDA": {"a_b_c_A": [5.222, 5.053, 5.114], "angles_deg": [90.0, 90.0, 99.8]}, "gap_eV": {"r²SCAN+rVV10": 2.13, "r²SCAN": 2.16, "PBEsol": 0.61, "LDA": 0.35, "HSE06": 4.4}, "last_filled_and_first_empty_levels'_shifts_from_the_polar_phase_eV": {"HSE06": [0.01, -0.1]}, "lowest_sites_found": [{"what": "anion vacancy", "bonded_sites": ["Hf", "Hf", "Ni"], "nearest_dopant_A": 2.1, "nearest_vacancy_A": 2.8}, {"what": "anion vacancy", "bonded_sites": ["Hf", "Hf", "Ni"], "nearest_dopant_A": 2.0, "nearest_vacancy_A": 2.8}]}, "antipolar orthorhombic (Pbca)": {"search": "PET-MAD relaxed 171 starts, of which 171 kept this phase, and r²SCAN+rVV10 refined 15.", "r²SCAN+rVV10": {"a_b_c_A": [5.2, 4.982, 5.064], "volume_per_cation_site_A3": 32.8, "by_element": {"Ni": {"coordination": 4.9, "bond_A": 2.062, "bader_charge_e": 1.29}, "Hf": {"coordination": 6.7, "bond_A": 2.125, "bader_charge_e": 2.72}, "O": {"coordination": 3.4, "bond_A": 2.122, "bader_charge_e": -1.36}}, "moment_muB": 4.0}, "r²SCAN": {"a_b_c_A": [5.211, 4.998, 5.078]}, "PBEsol": {"a_b_c_A": [5.198, 4.981, 5.061]}, "LDA": {"a_b_c_A": [5.155, 4.937, 5.015]}, "gap_eV": {"r²SCAN+rVV10": 2.43, "r²SCAN": 2.47, "PBEsol": 0.99, "LDA": 0.61, "HSE06": 4.43}, "last_filled_and_first_empty_levels'_shifts_from_the_polar_phase_eV": {"HSE06": [-0.17, -0.25]}, "lowest_sites_found": [{"what": "anion vacancy", "bonded_sites": ["Hf", "Hf", "Ni"], "nearest_dopant_A": 2.0, "nearest_vacancy_A": 6.5}, {"what": "anion vacancy", "bonded_sites": ["Hf", "Hf", "Ni"], "nearest_dopant_A": 2.0, "nearest_vacancy_A": 6.5}]}, "tetragonal (P4₂/nmc)": {"search": "PET-MAD relaxed 171 starts, of which 167 kept this phase, and r²SCAN+rVV10 refined 18.", "r²SCAN+rVV10": {"a_b_c_A": [5.132, 5.058, 5.05], "volume_per_cation_site_A3": 32.77, "by_element": {"Ni": {"coordination": 5.0, "bond_A": 2.035, "bader_charge_e": 1.31}, "Hf": {"coordination": 6.7, "bond_A": 2.132, "bader_charge_e": 2.73}, "O": {"coordination": 3.4, "bond_A": 2.127, "bader_charge_e": -1.36}}, "moment_muB": 4.0, "rms_shift_from_the_pure_phase_A": 0.31, "share_of_Hf_and_Zr_with_eight_bonds_of_those_that_vacancies_allow": 0.53}, "r²SCAN": {"a_b_c_A": [5.154, 5.071, 5.065]}, "PBEsol": {"a_b_c_A": [5.128, 5.057, 5.048]}, "LDA": {"a_b_c_A": [5.07, 5.014, 5.002]}, "gap_eV": {"r²SCAN+rVV10": 2.83, "r²SCAN": 2.83, "PBEsol": 1.27, "LDA": 0.89, "HSE06": 4.99}, "last_filled_and_first_empty_levels'_shifts_from_the_polar_phase_eV": {"HSE06": [0.09, 0.57]}, "lowest_sites_found": [{"what": "anion vacancy", "bonded_sites": ["Hf", "Hf", "Hf", "Ni"], "nearest_dopant_A": 2.1, "nearest_vacancy_A": 5.7}, {"what": "anion vacancy", "bonded_sites": ["Hf", "Hf", "Hf", "Ni"], "nearest_dopant_A": 2.1, "nearest_vacancy_A": 5.7}]}, "non-polar orthorhombic (Pbcn)": {"search": "PET-MAD relaxed 171 starts, of which 170 kept this phase, and r²SCAN+rVV10 refined 16.", "r²SCAN+rVV10": {"a_b_c_A": [5.601, 4.947, 5.171], "volume_per_cation_site_A3": 35.82, "by_element": {"Ni": {"coordination": 4.9, "bond_A": 2.022, "bader_charge_e": 1.3}, "Hf": {"coordination": 5.7, "bond_A": 2.075, "bader_charge_e": 2.73}, "O": {"coordination": 2.9, "bond_A": 2.074, "bader_charge_e": -1.36}}, "moment_muB": 4.0}, "r²SCAN": {"a_b_c_A": [5.686, 4.923, 5.209]}, "PBEsol": {"a_b_c_A": [5.619, 4.942, 5.172]}, "gap_eV": {"r²SCAN+rVV10": 2.38, "r²SCAN": 2.48, "PBEsol": 1.0, "HSE06": 4.36}, "last_filled_and_first_empty_levels'_shifts_from_the_polar_phase_eV": {"HSE06": [0.04, -0.11]}, "lowest_sites_found": [{"what": "anion vacancy", "bonded_sites": ["Hf", "Hf", "Ni"], "nearest_dopant_A": 2.0, "nearest_vacancy_A": 7.1}, {"what": "anion vacancy", "bonded_sites": ["Hf", "Hf", "Ni"], "nearest_dopant_A": 2.0, "nearest_vacancy_A": 7.1}]}}, "r²SCAN+rVV10_structure_of_the_polar_phase": {"cell_A": [[10.417, 0.0, 0.0], [0.0, 10.034, 0.0], [0.0, 0.0, 10.115]], "fractional_positions": {"Ni": "0.0236 0.0427 0.9923; 0.2326 0.4877 0.2731", "Hf": "0.0172 0.0086 0.4950; 0.9897 0.2415 0.2453; 0.9837 0.2419 0.7492; 0.0217 0.5140 0.0051; 0.0180 0.5013 0.4987; 0.9753 0.7216 0.2578; 0.9914 0.7357 0.7342; 0.2513 0.0177 0.2555; 0.2297 0.0080 0.7560; 0.2669 0.2466 0.0060; 0.2690 0.2410 0.5055; 0.2337 0.5079 0.7479; 0.2583 0.7461 0.9971; 0.2645 0.7358 0.4882; 0.5188 0.0098 0.9971; 0.5196 0.0081 0.4997; 0.4853 0.2465 0.2520; 0.4837 0.2407 0.7508; 0.5070 0.5119 0.9985; 0.5150 0.5098 0.4994; 0.4762 0.7366 0.2465; 0.4784 0.7432 0.7463; 0.7396 0.0103 0.2424; 0.7374 0.0113 0.7460; 0.7701 0.2426 0.9980; 0.7678 0.2395 0.4961; 0.7291 0.5012 0.2506; 0.7330 0.5087 0.7552; 0.7497 0.7398 0.0119; 0.7626 0.7419 0.5024", "O": "0.1385 0.1235 0.1293; 0.1229 0.1460 0.3759; 0.1329 0.1410 0.6254; 0.1229 0.1627 0.8746; 0.0699 0.4118 0.1759; 0.1852 0.4078 0.4485; 0.0650 0.4121 0.6830; 0.1875 0.4180 0.9346; 0.1019 0.6879 0.1099; 0.1171 0.6350 0.3705; 0.1326 0.6447 0.6183; 0.1155 0.6432 0.8664; 0.1706 0.8993 0.4028; 0.0672 0.9076 0.6688; 0.1563 0.9076 0.9222; 0.3947 0.1048 0.1275; 0.3733 0.1060 0.3798; 0.3857 0.1031 0.6279; 0.3661 0.1056 0.8792; 0.3152 0.3305 0.1888; 0.4382 0.3361 0.4375; 0.3164 0.3371 0.6860; 0.4339 0.3391 0.9320; 0.3787 0.6160 0.1152; 0.3693 0.6014 0.3712; 0.3804 0.6059 0.6208; 0.3636 0.6089 0.8695; 0.3110 0.8484 0.1713; 0.4266 0.8451 0.4208; 0.3137 0.8424 0.6712; 0.4260 0.8483 0.9208; 0.6384 0.1437 0.1227; 0.6221 0.1418 0.3719; 0.6337 0.1462 0.6228; 0.6182 0.1449 0.8736; 0.5630 0.4121 0.1789; 0.6824 0.4086 0.4306; 0.5665 0.4137 0.6862; 0.6849 0.4170 0.9344; 0.6269 0.6413 0.1286; 0.6158 0.6465 0.3754; 0.6330 0.6443 0.6276; 0.6103 0.6482 0.8776; 0.5788 0.8986 0.1682; 0.6842 0.9078 0.4232; 0.5706 0.9077 0.6750; 0.6944 0.9103 0.9259; 0.8910 0.1106 0.1175; 0.8721 0.1011 0.3689; 0.8836 0.1060 0.6191; 0.8665 0.1101 0.8680; 0.8159 0.3350 0.1834; 0.9349 0.3355 0.4266; 0.8145 0.3420 0.6766; 0.9290 0.3551 0.9230; 0.8701 0.5954 0.1291; 0.8639 0.6003 0.3779; 0.8836 0.6023 0.6265; 0.8692 0.6461 0.8812; 0.8441 0.8499 0.1629; 0.9300 0.8372 0.4270; 0.8223 0.8420 0.6801"}}, "notes_on_the_results": {"doubts": ["The cell that is listed as tetragonal is so only on average. It has distorted with the cell's own period, and only 53% of the Hf and Zr that could have eight bonds keep them. An undistorted tetragonal phase would lie higher.", "In LDA, the Pbcn phase relaxed to a structure nearer to the polar phase. It ended 0.13 Å rms from the pure polar phase, with 0 atoms over 0.7 Å from its sites, and 6% of the way to another variant of it."]}, "run_times": ["one phase's search with PET-MAD, and its r²SCAN+rVV10 relaxations in our DFT code, 15 runs (94 atoms): 2,139 to 3,500 s each on 4 vCPUs (AMD EPYC).", "one phase's search with PET-MAD, and its r²SCAN+rVV10 relaxations in our DFT code, 5 runs (94 atoms): 2,524 to 4,432 s each on 8 vCPUs (AMD EPYC).", "tighter r²SCAN+rVV10 relaxations of the phases in our DFT code, 15 runs (94 atoms): 165 to 452 s each on 8 vCPUs (Intel Xeon).", "r²SCAN+rVV10 single points in our DFT code, with a search for lower electronic states and Bader charges (94 atoms): 1,970 s on 16 vCPUs (AMD EPYC).", "the phases, bands and saddle relaxed again in r²SCAN, in our DFT code, with steps from PET-MAD (94 atoms): 7,222 s on 8 vCPUs (AMD EPYC).", "tighter r²SCAN relaxations of the phases in our DFT code (94 atoms): 2,558 s on 8 vCPUs (Intel Xeon).", "r²SCAN single points in our DFT code, with a search for lower electronic states (94 atoms): 1,503 s on 16 vCPUs (AMD EPYC).", "the phases, bands and saddle relaxed again in PBEsol, in our DFT code, with steps from PET-MAD (94 atoms): 4,824 s on 8 vCPUs (AMD EPYC).", "tighter PBEsol relaxations of the phases in our DFT code (94 atoms): 644 s on 8 vCPUs (Intel Xeon).", "PBEsol single points in our DFT code, with a search for lower electronic states (94 atoms): 1,265 s on 16 vCPUs (Intel Xeon).", "the phases, bands and saddle relaxed again in LDA, in our DFT code, with steps from PET-MAD (94 atoms): 10,596 s on 8 vCPUs (AMD EPYC).", "tighter LDA relaxations of the phases in our DFT code (94 atoms): 525 s on 8 vCPUs (Intel Xeon).", "LDA single points in our DFT code, with a search for lower electronic states (94 atoms): 758 s on 16 vCPUs (AMD EPYC).", "HSE06 single points in our DFT code, with a search for lower electronic states (94 atoms): 242 s on one H200.", "r²SCAN+rVV10 single points in our DFT code, with a search for lower electronic states, 2 runs (94 atoms): 584 to 649 s each on 8 vCPUs (AMD EPYC).", "r²SCAN+rVV10 single points in our DFT code, with a search for lower electronic states (94 atoms): 481 s on 16 vCPUs (Intel Xeon).", "HSE06 single points in our DFT code, with a search for lower electronic states (94 atoms): 214 s on one H100."]}